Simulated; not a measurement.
{"formula": "ZrRhAl", "space_group": "P-62m", "property": "relaxed structure and formation energy", "method": {"name": "r²SCAN", "program": "dft", "known_error": "On alloys and other crystals with few anions or none in our tests, it missed measured formation enthalpies by 0.05 eV per atom and volumes by 1.5% on average. Its competing phases and elements may have used any of our builds. Put on one zero, their energies agreed within 0.13 meV per atom in nine of ten, but about one magnetic run in fifty ended in another state."}, "notes": ["A learned potential took the relaxation's first steps, and DFT finished it. No distortion of lower symmetry was looked for, except any that an order of spins or orbitals brings, so the crystal may be unstable against one.", "The hull is built from a list of measured and predicted phases of these elements, in the same method. Most of those were relaxed by a learned potential and then loosely by DFT, which in a few left the potential's cell as it was.", "In our tests the cohesive energies of 22 transition metals missed by 0.4 eV per atom on average, and a compound carries its elements' errors in proportion.", "The states at the Fermi level are averaged over about 0.1 eV.", "A label such as Rh1 counts that element's sites, in the structure's order.", "The formation energy is relative to ω-Zr (lower in r²SCAN than its usual form), fcc Rh and fcc Al."], "values": {"formation_energy_eV_per_atom": -0.918, "energy_above_hull_meV_per_atom": 0, "cohesive_energy_eV_per_atom": 5.83, "band_gap_eV": 0.0, "states_at_fermi_level_per_eV_per_atom": 0.56, "unenhanced_sommerfeld_coefficient_mJ_per_K2_per_mol_of_atoms": 1.31, "density_g_per_cm3": 7.14, "volume_Å3_per_atom": 17.15, "magnetic_order": "none", "dimensions_of_bonding": 3, "is_polar": false, "nearest_neighbours_Å": {"Rh–Al": 2.53, "Zr–Rh": 2.78}, "neighbours": {"Zr": "5 Rh (4 at 2.78 and 1 at 2.91 Å), 6 Al (2 at 2.97 and 4 at 3.09 Å) and 2 Zr at 3.48 Å", "Rh1": "6 Al at 2.53 Å and 3 Zr at 2.91 Å", "Rh2": "3 Al at 2.71 Å and 6 Zr at 2.78 Å", "Al": "4 Rh (2 at 2.53 and 2 at 2.71 Å) and 6 Zr (2 at 2.97 and 4 at 3.09 Å)"}, "shortest_distances_of_other_pairs_Å": {"Al–Al": 3.17, "Rh–Rh": 3.48}, "lowest_mixture_of_other_formulas": [{"formula": "Zr2RhAl3", "space_group": "P6_3/mmc", "share_of_atoms": 0.5, "formation_energy_eV_per_atom": -0.794, "structure_is_from": "Alexandria"}, {"formula": "Rh2ZrAl", "space_group": "I4/mmm", "share_of_atoms": 0.333, "formation_energy_eV_per_atom": -1.044, "structure_is_from": "OQMD"}, {"formula": "ZrRh", "space_group": "Pnma", "share_of_atoms": 0.167, "formation_energy_eV_per_atom": -0.871, "structure_is_from": "the Materials Project"}], "energy_above_that_mixture_meV_per_atom": -28}, "structure": {"cell": {"a": 7.155, "c": 3.481}, "sites": [["Zr", "3f", 0.4074, 0, 0], ["Rh", "1a", 0, 0, 0], ["Rh", "2d", "1/3", "2/3", 0.5], ["Al", "3g", 0.7443, 0, 0.5]], "relaxed_in": "r²SCAN", "before_relaxation": {"source": "a calculated one from the Open Quantum Materials Database", "space_group": "P-62m", "cell": {"a": 7.137, "c": 3.562}, "sites": [["Zr", "3f", 0.4087, 0, 0], ["Rh", "1a", 0, 0, 0], ["Rh", "2d", "1/3", "2/3", 0.5], ["Al", "3g", 0.7458, 0, 0.5]]}}, "notes_on_the_results": {"notes": ["Learned potentials relaxed some other structures of this formula and put them higher, and DFT didn't calculate them. The nearest is in space group Amm2, and is estimated to lie about 80 meV per atom higher.", "The relaxed crystal is itself among the listed phases, one built by analogy with a form of ZrRhGa.", "No lower state came from starting with parallel or opposed spins."]}, "run_times": {"relaxation_and_ground_state": ["The learned potential PET-MAD, first guess at the structure, which DFT may not use (9 atoms): 20 s on 4 vCPUs (AMD EPYC).", "r²SCAN single point, 9 runs (9 atoms): from 7 s (250 k-points, light settings) to 22 s (686 k-points) on 4 vCPUs (AMD EPYC), summing to 2.0 min.", "r²SCAN single point, 3 runs (18 atoms, spin-polarised, light settings): from 14 s (5×5×5 k-mesh) to 34 s (180 k-points) on 16 vCPUs (AMD EPYC), summing to 72 s.", "r²SCAN relaxation (9 atoms, 297 k-points, 5 steps): 17 s on 4 vCPUs (AMD EPYC).", "r²SCAN relaxation (9 atoms, 686 k-points, 6 steps): 14 s on 16 vCPUs (AMD EPYC).", "r²SCAN single point with band energies (9 atoms, 396 k-points, bands at 140 k-points): 9 s on 16 vCPUs (AMD EPYC).", "Together these used 36 vCPU-minutes."]}}